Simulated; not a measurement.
{"formula": "BaO2", "space_group": "I4/mmm", "property": "relaxed structure and ground state", "method": {"name": "r²SCAN+D3", "program": "dft", "in_general": "The crystal is relaxed with density functional theory in a plane-wave PAW code, using r²SCAN+D3, with spin. That is r²SCAN, a meta-GGA functional, with the D3(BJ) correction for dispersion forces. DFT starts from a learned potential's guess (PET-MAD or PET-OMat) where that lies near the starting structure, and from the starting structure too where the guess goes far. A few collinear magnetic orders are tried wherever a moment survives, and the relaxation keeps the starting symmetry unless such an order lowers it. All this is at 0 K, for perfectly ordered crystals, without zero-point energy, spin–orbit coupling or a Hubbard U. D3 adds an attraction between pairs of atoms, whose strength goes by their elements and their numbers of neighbours. It is used with Becke–Johnson damping and without its three-body term. D4 has one, but its pair terms differ too, since they depend on charges and have other fitted numbers. In the binding between layers, chains or molecules, that difference outweighed the triples in about half of 38 crystals that we compared. For some elements the pairs' strength can change abruptly with the number of neighbours, which put steps of up to 75 meV per atom in the energies of their measured crystals as we scaled the cells. Such steps turned up with Cr, Mn, Fe, Co, Ni, Ge, Mo, Tc, Ru, Pd, In, Sn, W, Re, Tl and Pb, though seldom with some of them."}, "structure": {"cell": {"a": 3.797, "c": 6.828}, "sites": [["Ba", "2a", 0, 0, 0], ["O", "4e", 0, 0, 0.3917]], "relaxed_in": "r²SCAN+D3", "starting_structure": "a measured one from the Crystallography Open Database", "before_relaxation": {"space_group": "I4/mmm", "cell": {"a": 3.811, "c": 6.822}, "sites": [["Ba", "2a", 0, 0, 0], ["O", "4e", 0, 0, 0.391]]}}, "values": {"volume_Å3_per_atom": 16.41, "density_g_per_cm3": 5.71, "formation_energy_eV_per_atom": -2.143, "band_gap_eV": 2.69, "least_direct_gap_eV": 2.69, "magnetic_order": "none"}, "measured": ["Measured at an unlisted temperature: a = 3.811 Å and c = 6.822 Å (Wong-Ng and Roth, Physica C Superconductivity, 1994; COD 9013413). The relaxed volume is 0.7% smaller. In the measured cell, the relaxed fractional coordinates put every atom within 0.01 Å of its measured place."], "notes_on_the_results": {"notes": ["Relaxed BaO₂: space group I4/mmm, 3 atoms in the primitive cell, 16.41 Å³ per atom, 5.71 g/cm³", "Neighbours: Ba has 10 O (2 at 2.67 and 8 at 2.78 Å). O has 1 O at 1.48 Å and 5 Ba (1 at 2.67 and 4 at 2.78 Å). The shortest Ba–Ba distance is 3.80 Å.", "Formation energy: −2.143 eV per atom, from bcc Ba (space group Im-3m) and O₂ molecules.", "Magnetism: no moments survive from a start with parallel spins.", "Band gap (r²SCAN+D3): 2.69 eV, direct, at the zone-boundary point k = (0, 0, 1). Here k is in the reciprocal axes of the conventional cell."]}, "run_times": {"this_calculation": ["The learned potential PET-MAD, first guess at the structure, which DFT may not use (3 atoms): 10 s on 4 vCPUs (AMD EPYC).", "r²SCAN+D3 single point, 2 runs (3 atoms): 3 s (800 k-points) and 4 s (200 k-points, spin-polarised) on 4 vCPUs (Intel Xeon).", "r²SCAN+D3 relaxation (3 atoms, 200 k-points, 7 steps): 8 s on 4 vCPUs (Intel Xeon).", "r²SCAN+D3 single point with band energies, 2 runs (3 atoms, 200 k-points): 2 s (bands at 3 k-points) and 3 s (bands at 105 k-points) on 4 vCPUs (Intel Xeon).", "s-dftd3, D3 dispersion energies at several volumes (3 atoms): 1 s on 4 vCPUs (AMD EPYC).", "Together these used 2.1 vCPU-minutes."]}}